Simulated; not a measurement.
{"formula": "Ba5Zn2", "space_group": "C2/c", "property": "electric field gradients and quadrupole couplings", "method": {"name": "r²SCAN", "program": "dft", "known_error": "In our tests on 74 crystals, none a known magnet or with a U, 83 quadrupole couplings lay typically 10% from the measured ones, but small ones can be far off, and in four salts with nearly degenerate d orbitals Fe's Mössbauer splittings were mostly 1.6 to 3 times too large."}, "notes": ["The gradients are for atoms at rest. Vzz is the tensor's principal value of largest size. A coupling is the size of eQVzz/h, for the isotope's tabulated quadrupole moment Q (Stone, IAEA, INDC(NDS)-0833, 2021). A site's number counts its element's sites in the structure's order.", "The gradients are those of the magnetic state, whose order, uneven filling of the orbitals or slight distortion can give a site a gradient or an asymmetry that the structure's symmetry forbids. Where it makes a site's atoms differ, the largest is given. An NQR line leaves out the hyperfine field of that order, which would split it.", "The remaining notes are on the crystal's structure and ground state.", "r²SCAN can give a metal moments that are too large, or that the real one lacks, and can choose the wrong order."], "caution": "Some of these results are doubtful; see the notes after them.", "structure": {"cell": {"a": 19.823, "b": 8.012, "c": 8.525, "beta": 98.38}, "sites": [["Ba", "4e", 0, 0.0605, 0.25], ["Ba", "8f", 0.0939, 0.3901, 0.9346], ["Ba", "8f", 0.2146, 0.07, 0.3213], ["Zn", "8f", 0.1066, 0.2078, 0.5718]], "relaxed_in": "r²SCAN", "starting_structure": "a calculated one from the Alexandria database"}, "values": {"sites": {"Ba1": {"Vzz_1e21_V_per_m2": 2.99, "asymmetry": 0.04, "isotope": "137Ba", "quadrupole_coupling_size_MHz": 17.1, "highest_NQR_line_MHz": 8.53}, "Ba2": {"Vzz_1e21_V_per_m2": -4.05, "asymmetry": 0.82, "isotope": "137Ba", "quadrupole_coupling_size_MHz": 23.1, "highest_NQR_line_MHz": 12.8}, "Ba3": {"Vzz_1e21_V_per_m2": 4.53, "asymmetry": 0.19, "isotope": "137Ba", "quadrupole_coupling_size_MHz": 25.9, "highest_NQR_line_MHz": 13.0}, "Zn": {"Vzz_1e21_V_per_m2": 2.36, "asymmetry": 0.72, "Vzz_axis": "at 33° to its shortest bond (to Ba)", "isotope": "67Zn", "quadrupole_coupling_size_MHz": 6.97, "highest_NQR_line_MHz": 1.93}}}, "ground_state": {"method": "r²SCAN", "program": "dft", "energy_above_hull_meV_per_atom": 41, "magnetic_order": "antiferromagnetic"}, "notes_on_the_results": {"notes": ["At Ba1, Ba2 and Ba3, a coarser mesh of k-points may change the gradient by up to a quarter, or by 0.04 × 10²¹ V/m² where it is small.", "Where the asymmetry is near 1, Vzz's sign and axis say little."]}, "run_times": {"this_property": ["r²SCAN single point with electric field gradients, with its SCF unconverged, 2 runs (28 atoms, 80 k-points, spin-polarised): 11 to 18 min each on 16 vCPUs (AMD EPYC).", "r²SCAN single point with electric field gradients (28 atoms, 80 k-points, spin-polarised): 7.9 min on 32 vCPUs (AMD EPYC).", "r²SCAN single point with electric field gradients (28 atoms, 50 k-points, spin-polarised): 16 min on 16 vCPUs (AMD EPYC).", "Together these used 16 vCPU-hours."]}}